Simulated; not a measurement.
{"formula": "Ba2FeUO6", "space_group": "Fm-3m", "property": "lattice thermal conductivity", "of": {"temperature_K": 300}, "method": {"name": "the phonons' Boltzmann equation with three-phonon, four-phonon and isotope scattering but none by spins, and wave-like tunnelling between branches, on forces from r²SCAN+U", "program": "The DFT code, phono3py 4.13 and FourPhonon 1.3, with our own scripts for the force constants", "known_error": "In our test of r²SCAN near 300 K on 44 crystals that are bonded in three dimensions, it lay typically 13% above single crystals' measured values and 50% above polycrystals', and one in ten was off by a factor of 2. None of those was a metal or a magnet, or held hydrogen."}, "notes": ["The conductivity is a mean over directions, for the perfect lattice as it is at 0 K, whether or not that survives to this temperature.", "The forces are those of the ferromagnetic state that was calculated, at 0 K. Heat that the spins carry is left out, and so is their scattering of phonons. That scattering would lower the lattice's part, above all where the spins are disordered. In our test at 300 K, MnF₂, MnO and MnTe, and NiO and Fe₂O₃ with a U, came out at 0.7 to 1.4 times their measured conductivities, but Cr₂O₃ at 3.4 times.", "The strongest bonds set the cubic forces' share, which says little of a loosely held atom.", "The carriers' medians are weighted by the heat that each mode carries, and that of the free path needn't be the product of the other two. These medians follow whichever modes still carry the heat, so more scattering can raise them.", "Branches are counted from the lowest at each wavevector.", "The phonons' mesh has 729 wavevectors, and a listed mode's share of the heat is that of all its equivalent wavevectors together. The modes nearest Γ also stand for the longer waves that the mesh misses, so their shares, and those of the lowest frequencies, depend on the mesh.", "Tunnelling between branches is in the conductivity, and is left out of the shares of the heat and of the medians.", "The heat capacity and the diffusivity too are the vibrations' alone.", "Wavevectors q are in the reciprocal axes of the conventional cell.", "The vibrations are calculated without spin–orbit coupling, which can shift them with such heavy atoms.", "The remaining notes are on the crystal's structure and ground state.", "The ground state's moments on uranium are the spins alone, without the orbital moments that spin–orbit coupling brings. The real moments on uranium, and their order, may be quite different, or they may vanish.", "In our tests on oxides, the gap in r²SCAN with a U missed measured ones by 0.5 eV on average, and was about as often too wide as too narrow.", "With spin–orbit coupling a gap in r²SCAN+U is usually too narrow, so it needn't be nearer the real one than the gap without.", "r²SCAN+U can choose the wrong magnetic order, or give one to a crystal that really has none."], "structure": {"cell": {"a": 8.382}, "sites": [["Ba", "8c", 0.25, 0.25, 0.25], ["Fe", "4a", 0, 0, 0], ["U", "4b", 0.5, 0.5, 0.5], ["O", "24e", 0.2438, 0, 0]], "relaxed_in": "r²SCAN+U (U = 2.5 eV on Fe and 1 eV on uranium)", "starting_structure": "a measured one from the Crystallography Open Database"}, "values": {"conductivity_W_per_m_K": 5.1, "isotopically_pure_conductivity_W_per_m_K": 5.1, "conductivity_in_100_nm_grains_W_per_m_K": 4.1, "frequency_below_which_heat_is_carried_in_100_nm_grains_cm-1": {"50%": 117, "90%": 314}, "percent_of_heat_by_the_lowest_three_branches_in_100_nm_grains": 40, "lattice_thermal_diffusivity_mm2_per_s": 2.1, "isochoric_heat_capacity_MJ_per_m3_K": 2.4, "heat_carriers": {"median_free_path_nm": 8.0, "median_speed_km_per_s": 2.9, "median_lifetime_ps": 5.0, "percent_of_heat_capacity_that_carries_half_the_heat": 3.4}, "frequency_below_which_heat_is_carried_cm-1": {"50%": 76, "90%": 282}, "percent_of_heat_by_frequency_cm-1": {"0 to 50": 31, "50 to 100": 23, "100 to 150": 20, "150 to 200": 7, "200 to 250": 4, "250 to 300": 5, "300 to 350": 3, "350 to 400": 1, "over 400": 5}, "percent_of_heat_by_branch": {"1": 15, "2": 16, "3": 21, "4": 1, "5": 1, "6": 1, "7 to 30": 45}, "modes_that_carry_the_most_heat": [{"branch": 3, "at": "q = (1/9, 1/9, 1/9)", "equivalent_wavevectors": 8, "frequency_cm-1": 43, "speed_km_per_s": 5.3, "lifetime_ps": 25, "percent_of_heat": 8.6}, {"branch": 3, "at": "q = (1/3, 1/9, 1/9)", "equivalent_wavevectors": 24, "frequency_cm-1": 76, "speed_km_per_s": 4.0, "lifetime_ps": 9.4, "percent_of_heat": 3.8}, {"branch": 3, "at": "q = (2/9, 2/9, 0)", "equivalent_wavevectors": 12, "frequency_cm-1": 67, "speed_km_per_s": 4.5, "lifetime_ps": 13, "percent_of_heat": 3.6}, {"branch": 3, "at": "q = (2/9, 0, 0)", "equivalent_wavevectors": 6, "frequency_cm-1": 48, "speed_km_per_s": 5.1, "lifetime_ps": 16, "percent_of_heat": 3.5}, {"branch": 1, "at": "q = (1/9, 1/9, 1/9)", "equivalent_wavevectors": 8, "frequency_cm-1": 23, "speed_km_per_s": 2.9, "lifetime_ps": 30, "percent_of_heat": 3.0}, {"branch": 2, "at": "q = (1/9, 1/9, 1/9)", "equivalent_wavevectors": 8, "frequency_cm-1": 23, "speed_km_per_s": 2.9, "lifetime_ps": 30, "percent_of_heat": 3.0}, {"branch": 1, "at": "q = (2/9, 0, 0)", "equivalent_wavevectors": 6, "frequency_cm-1": 27, "speed_km_per_s": 2.9, "lifetime_ps": 34, "percent_of_heat": 2.4}, {"branch": 2, "at": "q = (2/9, 0, 0)", "equivalent_wavevectors": 6, "frequency_cm-1": 27, "speed_km_per_s": 2.9, "lifetime_ps": 34, "percent_of_heat": 2.4}], "heat_capacity_weighted_anharmonic_linewidth_percent_of_frequency": 2.6, "cubic_forces_at_classical_thermal_displacements_percent_of_harmonic": 14, "four_phonon_percent_of_heat_carrying_phonons_scattering": 13, "tunnelling_percent_of_conductivity": 8}, "ground_state": {"method": "r²SCAN+U", "program": "dft", "energy_above_hull_meV_per_atom": 0, "magnetic_order": "ferromagnetic"}, "notes_on_the_results": {"notes": ["The force constants were fitted to the forces in 52 randomly displaced supercells, with Born charges found by perturbation theory with PBEsol+U, on the crystal as relaxed in that, with a U of 3.5 eV on Fe and 4 eV on uranium.", "The conductivity would be 17% higher without four-phonon scattering, and 1% lower in the relaxation-time approximation.", "Our own correction for the longest sound waves, which phono3py's mesh samples poorly, gives 10% of the conductivity.", "The grains' walls are taken to scatter every phonon. The conductivity in grains includes 0.43 W/(m K) of tunnelling, which was calculated again with the walls' scattering added to the modes' widths.", "Tunnelling isn't calculated again for the mean values without four-phonon scattering and with one isotope of each element, but is held at 0.43 W/(m K).", "By the fitted force constants, the lowest optical mode at Γ is 61 cm⁻¹, with 100% of its kinetic energy on O; and the lowest mode of the waves that double the cell, at L, is 72 cm⁻¹, moving the atoms mostly across the wavevector, with 66% of its kinetic energy on Ba and 28% on U. A mode can be low because its atoms are heavy, so these shares needn't show which atom is held most loosely.", "A separate calculation of its harmonic spectrum, by frozen waves, found no imaginary mode at its own wavevectors."]}, "run_times": {"this_property": ["Drawing of randomly displaced supercells: 1 s on 4 vCPUs (AMD EPYC).", "r²SCAN+U single point, 56 runs (spin-polarised): from 36 s (30 atoms, 12 k-points) to 2.2 min (50 atoms, 12 k-points) on 16 vCPUs (AMD EPYC), summing to 68 min.", "PBEsol+U single point, 5 runs (10 atoms, spin-polarised): from 5 s (4×4×4 k-mesh, light settings) to 14 s (7×7×7 k-mesh) on 4 vCPUs (AMD EPYC), summing to 36 s.", "PBEsol+U search for the lowest filling of the orbitals, 2 runs (10 atoms, 16 k-points, spin-polarised, light settings): 4 to 22 s each on 4 vCPUs (AMD EPYC).", "PBEsol+U relaxation (10 atoms, 4×4×4 k-mesh, spin-polarised, 5 steps): 22 s on 4 vCPUs (AMD EPYC).", "PBEsol+U single point with band energies, 2 runs (10 atoms, 7×7×7 k-mesh, spin-polarised): 15 s (bands at 12 k-points) and 17 s (bands at 35 k-points) on 4 vCPUs (AMD EPYC).", "PBEsol+U DFPT permittivity and Born charges with their ground state (10 atoms, 5×5×5 k-mesh, 6×6×6 k-mesh for the field's response in a reduced basis, 10×10×10 k-mesh for the sum of the electric susceptibility, spin-polarised): 2.4 min on 4 vCPUs (AMD EPYC).", "phono3py and FourPhonon, phonon Boltzmann transport with three-phonon scattering and randomly sampled four-phonon processes, after a fit of force constants to given forces (10 atoms, 729 three-phonon q-points): 55 s on 16 vCPUs (AMD EPYC).", "Together these used 19 vCPU-hours."]}}